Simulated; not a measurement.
{"formula": "VNi4Al3", "space_group": "P4/mmm", "property": "magnetocrystalline anisotropy and orbital moments", "method": {"name": "r²SCAN with spin–orbit coupling, in the projected form, by second variation, summed by tetrahedra", "program": "dft", "known_error": "On 20 ferromagnetic metals in our tests, given their measured structures and orders, it had the measured easy direction for 16 and the anisotropy constant within a factor of two for 10, but another order can reverse its sign. r²SCAN has no unique form for spins that can tilt. On 60 random magnets with small cells, in the DFT code but with smearing, older PAW data and coarser k-meshes, the spin–orbit part in its multicollinear form, which we trust less, differed from the projected form's by a median of 21%, and had the other sign for 6. In the projected form, second variation came within 10% of self-consistent runs for 56 of the 58 of those that had both."}, "notes": ["In the calculated order, spins are opposed in all of the V–V pairs at 4.10 Å and in none at 5.64 Å. The real crystal's pattern can be another.", "The anisotropy is for 0 K, and includes the dipolar energy. We haven't tested the orbital moments against measurements."], "caution": "The crystal's structure or ground state is in some doubt; see the notes after the results.", "values": {"anisotropy_constant_MJ_per_m3": 0.067, "anisotropy_energy_meV_per_magnetic_atom": 0.039, "easy_axis": "c", "direction_is_clear_of_the_k_point_error": true, "orbital_moments_μB": {"spins along c": {"V": 0.005}, "spins along a": {"V": 0.004}}}, "structure": {"cell": {"a": 4.101, "c": 5.644}, "sites": [["V", "1a", 0, 0, 0], ["Ni", "4i", 0, 0.5, 0.2409], ["Al", "1b", 0, 0, 0.5], ["Al", "1c", 0.5, 0.5, 0], ["Al", "1d", 0.5, 0.5, 0.5]], "relaxed_in": "r²SCAN", "starting_structure": "a calculated one from the Alexandria database"}, "ground_state": {"method": "r²SCAN", "program": "dft", "energy_above_hull_meV_per_atom": 30, "magnetic_order": "antiferromagnetic", "kind_of_order_is_decided_in_this_method": false}, "notes_on_the_results": {"notes": ["Spin–orbit coupling is added to the collinear state by second variation. In r²SCAN the spin moments within atomic spheres are V ±0.61 μB.", "The easy axis is c. Spins at right angles to it, along a, cost 0.0395 meV per magnetic atom more, so K = 0.067 MJ/m³, to within about 0.005 from the k-points and how they are summed.", "In meV per magnetic atom, the energy along a less that along c is made of +0.0326 from spin–orbit coupling in second variation with smearing, +0.0062 from removing the smearing and +0.0007 from the dipolar fields between the atoms (without a sample's shape). Half the change in each element's spin–orbit energy is V +0.0030, Ni +0.0291, Al −0.0001. That splits what two elements cause together equally between them, and would add up to the first part if second order were exact.", "Orbital moments are means over a site's atoms, projected on orthogonalised (Löwdin) atomic orbitals, in second variation, and positive where parallel to the atom's spin.", "The dipolar part is summed over the spin density of the run without spin–orbit coupling. It leaves out each atom's field on itself, taking an atom to be all the points that lie nearest to it. With touching spheres as the atoms, it would be +0.0008 meV per magnetic atom, in place of +0.0007.", "In its projected form, r²SCAN sees the spin density only along the direction that is being tested, so a tilt of the spins away from that direction has no exchange field.", "The finest k-mesh has 2,000 points. The directions' energies are summed on it by tetrahedra, which have no smearing but converge more slowly with the k-mesh. The density, the spin and orbital moments and the elements' shares have a Gaussian smearing of 0.1 eV. The PAW data and the cutoff, of 528 eV, are the defaults of the DFT code.", "The remaining notes are on the crystal's structure and ground state.", "The magnetic order is undecided, since the lowest states are too close to rank with confidence. Only some starts reach its moments, and DFT often gives such a metal moments that the real one lacks, so this one's may not be real."]}, "run_times": {"this_property": ["r²SCAN single point (16 atoms, 250 k-points, spin-polarised): 37 s on 4 vCPUs (Intel Xeon).", "NumPy and SciPy, dipolar sum over the spin density: 9 s on 4 vCPUs (Intel Xeon).", "r²SCAN single point with force-theorem magnetic anisotropy, continued from the converged state (16 atoms, 250 k-points, 2,000-point k-mesh for the non-self-consistent bands, spin-polarised): 5.0 min on 4 vCPUs (Intel Xeon).", "Together these used 23 vCPU-minutes."]}}